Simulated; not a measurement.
{"formula": "Fe3SnN", "space_group": "Pm-3m", "property": "magnetic moments under pressure", "method": {"name": "r²SCAN, from cells of slightly less and more volume with the shape and atoms relaxed, at 0 K", "program": "dft", "known_error": "In our tests of r²SCAN on three strongly magnetic metals, the net moment's fall with pressure was within 12% of the measured one in two of them, but three times too small in YFe₂, and in 29 crystals whose d ln m/d ln V was 1 or more, another meta-GGA found no magnetic order in half, and typically differed by a factor of two in the rest."}, "notes": ["The values leave out spin–orbit coupling.", "The remaining notes are on the crystal's structure and ground state.", "r²SCAN can give a metal moments that are too large, or that the real one lacks, and can choose the wrong order."], "values": {"log_moment_slope_with_log_volume": 1.22, "hydrostatic_bulk_modulus_GPa": 144}, "structure": {"cell": {"a": 3.914}, "sites": [["Fe", "3c", 0, 0.5, 0.5], ["Sn", "1a", 0, 0, 0], ["N", "1b", 0.5, 0.5, 0.5]], "relaxed_in": "r²SCAN", "starting_structure": "a calculated one from the Open Quantum Materials Database"}, "ground_state": {"method": "r²SCAN", "program": "dft", "energy_above_hull_meV_per_atom": 152, "magnetic_order": "ferromagnetic"}, "notes_on_the_results": {"notes": ["With 2% less and more volume (steps of 0.02 in ln V), and the shape and atoms relaxed, in the same magnetic order, the pressure changes by +3.18 and −2.58 GPa, which is a bulk modulus of 144 GPa.", "The integral of the spin density's size, which is 1.47 μB per atom, changes by −2.40% when squeezed and by +2.49% when stretched, so d ln m/d ln V is 1.22. The net moment changes by −0.156 and +0.179 μB per formula unit."]}, "run_times": {"this_property": ["r²SCAN relaxation in a fixed cell, 3 runs (5 atoms, 1,458 k-points, spin-polarised, 1 step): 14 to 22 s each on 4 vCPUs, summing to 50 s."]}}